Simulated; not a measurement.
{"formula": "ScPdAg2", "space_group": "Pmmn", "property": "optical response and colour of a metal", "method": {"name": "r²SCAN", "program": "dft", "known_error": "In our tests on 21 metals, its reflectance near 633 nm missed the measured one by 4 percentage points in the median, but by 19 to 28 in copper, TiN and AuAl₂, and in an earlier test by 38 in VN."}, "notes": ["The spectrum is that of independent particles, without local fields or spin–orbit coupling. The free electrons' damping isn't calculated, but taken as 0.1 eV. The transitions between bands are smeared by 0.1 eV, and their lifetimes, which would smooth peaks and dips, are left out.", "A reflectance is a flat surface's at normal incidence, and the colour is that of its mirror reflection in daylight. They and ε are means over polarisations. The film is free-standing and has that mean ε, and the sunlight is AM1.5G. The sphere is far smaller than the wavelength, and a value for a range is a mean over photon energy. The dip is the lowest clear local minimum from 390 to 750 nm, and its place is only rough.", "r²SCAN puts the filled d bands of Ag too high, so any transitions from them begin too low, in a true metal by some tenths of an eV.", "The lowest plasmon is taken as the first energy at which ε₁ rises through zero with an ε₂ under 2, or under 5 if that zero is sharp. The strongest peak of energy loss can lie far higher. Over 8 eV ε₁ often grazes zero, so the plasmon can be many eV wide, and another zero could have counted. Its energy hasn't been tested against measurement."], "structure": {"origin_choice": 2, "cell": {"a": 4.811, "b": 5.487, "c": 5.218}, "sites": [["Sc", "2a", 0.25, 0.25, 0.1309], ["Pd", "2b", 0.25, 0.75, 0.1515], ["Ag", "4e", 0.25, 0.5021, 0.6462]], "relaxed_in": "r²SCAN", "starting_structure": "a calculated one from the Alexandria database"}, "values": {"unscreened_plasma_energy_of_free_electrons_eV": 4.68, "least_unscreened_plasma_energy_over_polarisations_eV": 3.84, "polarisation_of_plasmon_and_onset": "along a", "lowest_plasmon_eV": 9.64, "interband_onset_eV": null, "reflectance_percent": {"450 nm": 47, "550 nm": 44, "633 nm": 45, "650 nm": 44}, "permittivity_at_633_nm": {"ε1": 2.9, "ε2": 15}, "dip_in_reflectance": {"wavelength_nm": 670, "reflectance_percent": 44}, "interband_ε2": {"0.5 eV": 39, "0.75 eV": 29, "1 eV": 28, "1.25 eV": 21, "1.5 eV": 15, "2 eV": 15, "3 eV": 13, "5 eV": 7.1}, "colour_CIELAB": {"L*": 73, "a*": 1, "b*": -2, "C*": 3}, "sunlight_absorbed_by_an_opaque_piece_percent": 45, "daylight_through_a_10_nm_film_percent": 30, "width_of_hyperbolic_range_eV": 0.0, "absorption_of_a_small_sphere_in_water_um2_per_um3": {"400 to 700 nm": 15, "700 to 1350 nm": 8.3}, "mean_interband_ε2_from_800_to_2500_nm": 26}, "ground_state": {"method": "r²SCAN", "program": "dft", "energy_above_hull_meV_per_atom": 6, "magnetic_order": "none"}, "notes_on_the_results": {"notes": ["The free electrons' plasma energy is 4.68 eV (5.2 along a, 4.9 along b and 3.8 along c). The plasmon is given for light polarised along a, where the crystal conducts best. That polarisation's ε₁ first rises through zero at 1.75 eV, but with an ε₂ of 7.6 that is too damped to count as a plasmon. The lowest zero that is sharp, or has little loss, is the plasmon at 9.64 eV.", "Up to 8 eV, the mean ε₂ of the transitions between bands has local peaks of 40 at 0.5 eV and 17 at 3.6 eV. For light polarised along a, the ε₂ of the transitions between bands is already over 1 at 0.3 eV, the lowest energy that is looked at, so no onset is given. A clear window, in which it stays under 1 just above the plasmon, is looked for only where the plasmon lies under 5 eV.", "At 633 nm, by axis, ε is 3.9 + 8.9i along a, −1.5 + 20i along b and 6.3 + 16i along c. Depending on the polarisation, it reflects 35% along a, 55% along b and 45% along c, a contrast of 21 points by the unrounded values.", "Between 0.5 and 5 eV, a small sphere of it in water absorbs with its most prominent peak at 1.67 eV, where its cross-section for each volume is 14 μm² per μm³ and ε is −1.8 + 7.8i for the polarisation that absorbs most. By 5 eV that cross-section has risen further, to 78. The sphere's plasmon needs ε₁ near −3.5 and a small ε₂.", "From 2.38 eV to 3.15 eV, ε₁ is negative for one polarisation and positive for another, and that is the widest of several such stretches. But to count as hyperbolic it has to be larger in size than ε₂ in both, and no such range is 0.05 eV wide. Within that stretch it comes nearest at 2.88 eV, where ε is 2.6 + 14i along a, −3.7 + 13i along b and 4.3 + 14i along c."]}, "run_times": {"this_property": ["r²SCAN single point with independent-particle optics (8 atoms, 420 k-points, 210-point k-mesh for the optics, 132 bands, k·p interpolation between the k-points): 60 s on 4 vCPUs (AMD EPYC)."]}}